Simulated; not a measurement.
{"formula": "BaInIO6", "space_group": "P312", "property": "lattice thermal conductivity", "of": {"temperature_K": 600}, "method": {"name": "the phonons' Boltzmann equation with three-phonon, four-phonon and isotope scattering, and wave-like tunnelling between branches, on forces from r²SCAN", "program": "The DFT code, phono3py 4.13 and FourPhonon 1.3, with our own scripts for the force constants", "known_error": "In our test of r²SCAN near 300 K on 44 crystals that are bonded in three dimensions, it lay typically 13% above single crystals' measured values and 50% above polycrystals', and one in ten was off by a factor of 2."}, "notes": ["The crystal is taken as perfectly ordered, and any mixing of its elements on one kind of site, as in a solid solution, would usually lower the conductivity, and greatly if their masses differ widely.", "The conductivity is a mean over directions, for the perfect lattice as it is at 0 K, whether or not that survives to this temperature.", "The force constants were fitted to the forces in 158 randomly displaced supercells, with Born charges found by perturbation theory with r²SCAN.", "The strongest bonds set the cubic forces' share, which says little of a loosely held atom.", "The carriers' medians are weighted by the heat that each mode carries, and that of the free path needn't be the product of the other two. These medians follow whichever modes still carry the heat, so more scattering can raise them.", "Branches are counted from the lowest at each wavevector.", "The phonons' mesh has 1,089 wavevectors, and a listed mode's share of the heat is that of all its equivalent wavevectors together. The modes nearest Γ also stand for the longer waves that the mesh misses, so their shares, and those of the lowest frequencies, depend on the mesh.", "Tunnelling between branches is in the conductivity, and is left out of the shares of the heat and of the medians.", "Wavevectors q are in the reciprocal axes of the conventional cell.", "The values leave out spin–orbit coupling.", "The remaining notes are on the crystal's structure and ground state.", "The gap in r²SCAN is typically 20 to 30% too narrow, by our tests."], "structure": {"cell": {"a": 5.441, "c": 5.679}, "sites": [["Ba", "1a", 0, 0, 0], ["In", "1d", "1/3", "2/3", 0.5], ["I", "1f", "2/3", "1/3", 0.5], ["O", "6l", 0.397, 0.0377, 0.6928]], "relaxed_in": "r²SCAN", "starting_structure": "a calculated one from the Alexandria database"}, "values": {"conductivity_W_per_m_K": 2.1, "conductivity_by_axis_W_per_m_K": {"a": 2.3, "b": 2.3, "c": 1.6}, "isotopically_pure_conductivity_W_per_m_K": 2.1, "conductivity_in_100_nm_grains_W_per_m_K": 1.8, "conductivity_by_axis_within_one_100_nm_grain_W_per_m_K": {"a": 2.0, "b": 2.0, "c": 1.3}, "frequency_below_which_heat_is_carried_in_100_nm_grains_cm-1": {"50%": 58, "90%": 221}, "percent_of_heat_by_the_lowest_three_branches_in_100_nm_grains": 75, "lattice_thermal_diffusivity_mm2_per_s": 0.87, "isochoric_heat_capacity_MJ_per_m3_K": 2.37, "heat_carriers": {"median_free_path_nm": 11, "median_speed_km_per_s": 2.3, "median_lifetime_ps": 5.1, "percent_of_heat_capacity_that_carries_half_the_heat": 1.4}, "frequency_below_which_heat_is_carried_cm-1": {"50%": 54, "90%": 158}, "percent_of_heat_by_frequency_cm-1": {"0 to 50": 45, "50 to 100": 37, "100 to 150": 7, "150 to 200": 2, "200 to 250": 4, "250 to 300": 1, "over 300": 4}, "percent_of_heat_by_branch": {"1": 23, "2": 29, "3": 27, "4": 3, "5": 1, "6": 2, "7 to 27": 16}, "modes_that_carry_the_most_heat": [{"branch": 3, "at": "q = (1/11, 0, 0)", "equivalent_wavevectors": 6, "frequency_cm-1": 36, "speed_km_per_s": 5.5, "lifetime_ps": 13, "percent_of_heat": 5.7}, {"branch": 2, "at": "q = (1/11, 0, 1/9)", "equivalent_wavevectors": 12, "frequency_cm-1": 24, "speed_km_per_s": 2.6, "lifetime_ps": 28, "percent_of_heat": 5.1}, {"branch": 3, "at": "q = (1/11, 0, 1/9)", "equivalent_wavevectors": 12, "frequency_cm-1": 44, "speed_km_per_s": 4.9, "lifetime_ps": 7.0, "percent_of_heat": 4.4}, {"branch": 1, "at": "q = (1/11, 0, 1/9)", "equivalent_wavevectors": 12, "frequency_cm-1": 22, "speed_km_per_s": 2.9, "lifetime_ps": 13, "percent_of_heat": 2.9}, {"branch": 3, "at": "q = (1/11, 1/11, 0)", "equivalent_wavevectors": 6, "frequency_cm-1": 61, "speed_km_per_s": 5.0, "lifetime_ps": 7.6, "percent_of_heat": 2.2}, {"branch": 3, "at": "q = (0, 0, 1/9)", "equivalent_wavevectors": 2, "frequency_cm-1": 27, "speed_km_per_s": 4.0, "lifetime_ps": 21, "percent_of_heat": 1.9}, {"branch": 2, "at": "q = (1/11, 0, 0)", "equivalent_wavevectors": 6, "frequency_cm-1": 19, "speed_km_per_s": 3.0, "lifetime_ps": 12, "percent_of_heat": 1.6}, {"branch": 2, "at": "q = (1/11, 1/11, 0)", "equivalent_wavevectors": 6, "frequency_cm-1": 30, "speed_km_per_s": 2.8, "lifetime_ps": 16, "percent_of_heat": 1.4}], "heat_capacity_weighted_anharmonic_linewidth_percent_of_frequency": 3.4, "cubic_forces_at_classical_thermal_displacements_percent_of_harmonic": 19, "four_phonon_percent_of_heat_carrying_phonons_scattering": 15, "tunnelling_percent_of_conductivity": 11}, "ground_state": {"method": "r²SCAN", "program": "dft", "energy_above_hull_meV_per_atom": 0, "magnetic_order": "none"}, "notes_on_the_results": {"notes": ["The conductivity would be 17% higher without four-phonon scattering, and unchanged in the relaxation-time approximation.", "Our own correction for the longest sound waves, which phono3py's mesh samples poorly, gives 9% of the conductivity.", "The grains' walls are taken to scatter every phonon. The conductivity in grains includes 0.23 W/(m K) of tunnelling, which was calculated again with the walls' scattering added to the modes' widths. The values by axis within one grain include tunnelling.", "Tunnelling isn't calculated again for the mean values without four-phonon scattering and with one isotope of each element, but is held at 0.23 W/(m K).", "By the fitted force constants, the lowest optical mode at Γ is 95 cm⁻¹, with 58% of its kinetic energy on Ba, 20% on O and 14% on I; and the lowest mode of the waves that double the cell, at L, is 33 cm⁻¹, moving the atoms mostly perpendicular to c, with 45% of its kinetic energy on Ba, 20% on O, 20% on In and 15% on I. Under 40 cm⁻¹ the fit can be off by tens of cm⁻¹, and can hide a weak instability. A mode can be low because its atoms are heavy, so these shares needn't show which atom is held most loosely.", "A separate calculation of its harmonic spectrum, by frozen waves, found no imaginary mode at its own wavevectors."]}, "run_times": {"this_property": ["Drawing of randomly displaced supercells: 1 s on 4 vCPUs (Intel Xeon).", "r²SCAN single point, 146 runs: from 10 s (27 atoms, 12 k-points) to 48 s (45 atoms, 2×2×2 k-mesh) on 4 vCPUs, summing to 50 min.", "r²SCAN single point, 16 runs (45 atoms): from 5 s (9 k-points) to 9 s (12 k-points) on 16 vCPUs (AMD EPYC), summing to 1.8 min.", "r²SCAN DFPT permittivity and Born charges with their ground state (9 atoms, 81 k-points, further k-points of its own for the field's response): 28 s on 4 vCPUs (Intel Xeon).", "phono3py and FourPhonon, phonon Boltzmann transport with three-phonon scattering and randomly sampled four-phonon processes, after a fit of force constants to given forces (9 atoms, 1,089 three-phonon q-points): 4.2 min on 16 vCPUs (AMD EPYC).", "Together these used 5.0 vCPU-hours."]}}